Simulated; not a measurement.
{"formula": "Ba2Fe3F10", "space_group": "P2_1/c", "property": "electric field gradients and quadrupole couplings", "method": {"name": "r²SCAN+U (U = 2.5 eV on Fe)", "program": "dft", "known_error": "In our tests on 74 crystals, none a known magnet or with a U, 83 quadrupole couplings lay typically 10% from the measured ones, but small ones can be far off, and in four salts with nearly degenerate d orbitals Fe's Mössbauer splittings were mostly 1.6 to 3 times too large."}, "notes": ["The gradients are for atoms at rest. Vzz is the tensor's principal value of largest size. A coupling is the size of eQVzz/h, for the isotope's tabulated quadrupole moment Q (Stone, IAEA, INDC(NDS)-0833, 2021). A site's number counts its element's sites in the structure's order.", "The gradients are those of the magnetic state, whose order, uneven filling of the orbitals or slight distortion can give a site a gradient or an asymmetry that the structure's symmetry forbids. Where it makes a site's atoms differ, the largest is given. An NQR line leaves out the hyperfine field of that order, which would split it.", "The remaining notes are on the crystal's structure and ground state.", "In our tests on five chlorides and bromides, the gap in r²SCAN with a U was up to 1.5 eV too narrow. We have tested no fluoride, whose gap may be several eV too narrow.", "r²SCAN+U can choose the wrong magnetic order, or give one to a crystal that really has none."], "caution": "Some of these results are doubtful; see the notes after them.", "values": {"sites": {"Ba1": {"Vzz_1e21_V_per_m2": -4.5, "asymmetry": 0.78, "Vzz_axis": "towards a neighbouring F", "isotope": "137Ba", "quadrupole_coupling_size_MHz": 25.7, "highest_NQR_line_MHz": 14.1}, "Ba2": {"Vzz_1e21_V_per_m2": 7.29, "asymmetry": 0.98, "isotope": "137Ba", "quadrupole_coupling_size_MHz": 41.6, "highest_NQR_line_MHz": 23.9}, "Fe1": {"Vzz_1e21_V_per_m2": 17.9, "asymmetry": 0.08}, "Fe2": {"Vzz_1e21_V_per_m2": 15.3, "asymmetry": 0.33}, "Fe3": {"Vzz_1e21_V_per_m2": 19.0, "asymmetry": 0.02}, "F1": {"Vzz_1e21_V_per_m2": 3.71, "asymmetry": 0.47}, "F2": {"Vzz_1e21_V_per_m2": -4.24, "asymmetry": 0.42}, "F3": {"Vzz_1e21_V_per_m2": 4.68, "asymmetry": 0.47}, "F4": {"Vzz_1e21_V_per_m2": 4.25, "asymmetry": 0.06}, "F5": {"Vzz_1e21_V_per_m2": 6.12, "asymmetry": 0.24}, "F6": {"Vzz_1e21_V_per_m2": -2.71, "asymmetry": 0.19}, "F7": {"Vzz_1e21_V_per_m2": -5.4, "asymmetry": 0.59}, "F8": {"Vzz_1e21_V_per_m2": 5.66, "asymmetry": 0.21}, "F9": {"Vzz_1e21_V_per_m2": 3.97, "asymmetry": 0.53}, "F10": {"Vzz_1e21_V_per_m2": 3.52, "asymmetry": 0.66}}}, "structure": {"cell": {"a": 7.893, "b": 6.265, "c": 18.545, "beta": 111.46}, "sites": [["Ba", "4e", 0.188, 0.0022, 0.284], ["Ba", "4e", 0.2165, 0.0172, 0.613], ["Fe", "4e", 0.0413, 0.007, 0.9226], ["Fe", "4e", 0.482, 0.0074, 0.822], ["Fe", "4e", 0.4925, 0.7426, 0.9988], ["F", "4e", 0.0068, 0.752, 0.6587], ["F", "4e", 0.0159, 0.7212, 0.507], ["F", "4e", 0.0459, 0.7242, 0.3508], ["F", "4e", 0.2246, 0.072, 0.7629], ["F", "4e", 0.2498, 0.0502, 0.1389], ["F", "4e", 0.3058, 0.0078, 0.482], ["F", "4e", 0.318, 0.0079, 0.9779], ["F", "4e", 0.4456, 0.7439, 0.2405], ["F", "4e", 0.4665, 0.737, 0.8865], ["F", "4e", 0.4876, 0.2227, 0.3898]], "relaxed_in": "r²SCAN+U (U = 2.5 eV on Fe)", "starting_structure": "a calculated one from the Materials Project"}, "ground_state": {"method": "r²SCAN+U", "program": "dft", "energy_above_hull_meV_per_atom": 0, "magnetic_order": "antiferromagnetic"}, "notes_on_the_results": {"notes": ["Where the asymmetry is near 1, Vzz's sign and axis say little.", "The remaining notes are on the crystal's structure and ground state.", "The electrons with a U may settle in several states, and this is the lowest that a search found in this cell."]}, "run_times": {"this_property": ["r²SCAN+U single point with electric field gradients (120 atoms, 24 k-points, spin-polarised): 5.8 min on 32 vCPUs (AMD EPYC)."]}}